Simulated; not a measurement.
{"formula": "Eu3WO6Cl3", "space_group": "P6_3/m", "property": "orbital make-up of the electronic states", "method": {"name": "r²SCAN, with Löwdin's projections of the states", "program": "our DFT code", "known_error": "In our tests on 61 crystals, our DFT code and VASP agreed within 0.05 eV on a centre and 1 point on a share nine times in ten, but another choice of orbitals often changes a share by 10 to 60% of itself, and typically moves a centre by 0.1 eV, or by 0.3 for an early metal's d and 0.7 for a metal's p."}, "notes": ["Our DFT code projects the states on free atoms' orbitals, made orthogonal by Löwdin's method, and our own script averages over energy, so counts and shares are approximate.", "A shell's centre is the mean energy of the middle 80% of its filled states, over all its element's atoms, and its marks are the means around their 10% and 90% points. Its count includes its share of the bonds, so a formally empty shell has one too.", "What a shell has below the lowest energy that is counted, as in the 2s bands of N, O and F, is left out, so its count can be short.", "Energies are from the valence-band top, and states are counted down to −12 eV. A shell may have gaps between its marks, so its centre is a mean and needn't be a level. Weight in a distant band can pull a mark far out, and the centre too.", "The shares of the highest filled and the lowest empty state are means over any states that are degenerate with them. Those within 0.3 eV can differ, since a flatter band nearby can outweigh that state.", "The rest of the states lies in shells that aren't named, such as most elements' outer s, or in no orbital, as between the atoms. Most metals' empty p shells aren't projected on, so their neighbours' counts and shares take in part of that weight.", "The d shell of Eu is wide enough to take in part of the neighbours' states, so its weight in the filled states can be too high.", "These states are calculated without spin–orbit coupling, which would split Eu 4f and W 5d.", "The remaining notes are on the crystal's structure and ground state.", "r²SCAN puts Eu's filled 4f levels too high, which narrows the gap of a compound of divalent Eu or closes it, and its volume can be 5% too small. It also binds trivalent Eu too weakly, by about 0.6 eV for each Eu atom beyond its usual error, in our test against measurement.", "Beside the open 4f shell of trivalent Ce, Eu or Yb, the gap in r²SCAN usually opens at the 4f levels, and was 4 to 8 times too narrow in our tests on five oxides.", "r²SCAN can choose the wrong magnetic order, or give one to a crystal that really has none."], "caution": "The crystal's structure or ground state is in some doubt; see the notes after the results.", "values": {"filled_shells": {"Eu 5d": {"electrons_per_atom": 1.1, "centre_eV": -2.73, "lower_mark_eV": -4.8, "upper_mark_eV": -0.9}, "Eu 4f": {"electrons_per_atom": 6.2, "centre_eV": -0.93, "lower_mark_eV": -1.6, "upper_mark_eV": -0.3}, "W 5d": {"electrons_per_atom": 3.0, "centre_eV": -4.52, "lower_mark_eV": -5.0, "upper_mark_eV": -2.7}, "O 2p": {"electrons_per_atom": 4.8, "centre_eV": -2.41, "lower_mark_eV": -4.7, "upper_mark_eV": -0.6}, "Cl 3p": {"electrons_per_atom": 5.4, "centre_eV": -1.56, "lower_mark_eV": -3.3, "upper_mark_eV": -0.4}}, "shares_within_0.3_eV_of_the_valence_band_top_percent": {"Eu 4f": 46, "O 2p": 28, "Cl 3p": 22, "Eu 5d": 1, "the rest": 1}, "shares_within_0.3_eV_of_the_conduction_band_bottom_percent": {"Eu 4f": 80, "O 2p": 15, "Cl 3p": 2, "Eu 5d": 1, "the rest": 2}, "shares_of_the_highest_filled_state_percent": {"O 2p": 48, "Cl 3p": 39, "Eu 4f": 10, "the rest": 2}, "shares_of_the_lowest_empty_state_percent": {"Eu 4f": 89, "O 2p": 7, "Cl 3p": 1, "Eu 5d": 1, "the rest": 2}}, "structure": {"cell": {"a": 9.202, "c": 5.292}, "sites": [["Eu", "6h", 0.4051, 0.0915, 0.25], ["W", "2c", "1/3", "2/3", 0.25], ["O", "12i", 0.1601, 0.5235, 0.017], ["Cl", "6h", 0.0496, 0.8076, 0.25]], "relaxed_in": "r²SCAN", "starting_structure": "a calculated one from the Materials Project"}, "ground_state": {"method": "r²SCAN", "program": "our DFT code", "energy_above_hull_meV_per_atom": 0, "magnetic_order": "antiferromagnetic"}, "notes_on_the_results": {"notes": ["The remaining notes are on the crystal's structure and ground state.", "Its Eu has a moment of about 6 μB, which marks it as trivalent, or nearly so. The real trivalent ion has no moment in its ground state, since its orbital moment, which is left out here, cancels its spin. r²SCAN also puts its one empty majority-spin 4f level at or just above the Fermi level, which closes any real gap or makes it far too narrow."]}, "run_times": {"this_property": ["Our DFT code, r²SCAN single point with density of states (26 atoms, 96 k-points, 539-point k-mesh for the density of states, spin-polarised): 32 min on 16 vCPUs (Intel Xeon)."]}}